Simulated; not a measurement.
{"film": "amorphous In–Ga–Zn oxide (In:Ga:Zn = 2:1:2)", "defect": "one added H", "method": "Plane-wave PAW DFT in VASP 6.6.1, with the potentials In_d, Ga_d_GW, Zn, O and H, at 450 eV, in a periodic amorphous cell of about 72 metal atoms, made self-consistent at the one k-point (¼, ¼, ¼). Each run begins with a rough one in PBEsol, which in a charged cell gives a BRMIX warning, as it starts from neutral atoms. Every run is a single point at a structure that r²SCAN relaxed in our DFT code, in a cell that a learned potential had quenched. A defect's structure is a minimum from a search about one site. It needn't be the lowest there, nor its charge the stable one. The cell has one defect for about 100 O, and a uniform background cancels any charge. Its O are matched to the perfect film's by the least movement, which also names any vacant site, and a distance from the defect is from the nearest of that site and its H. The O K edge is the absorption of X-rays by one O's 1s electron, in the dipole approximation, as the mean of three polarisations. The cell is made self-consistent, without spin, with a whole 1s electron or half of one taken from that O and from the cell, in the meta-GGA r²SCAN or LAK. With that density held, the empty levels are found at four special k-points. A line's energy is its level, plus the cost in total energy of the whole hole in the same functional, plus one constant for each method, which puts crystalline ZnO's highest peak at 537.6 eV, the median of seven published spectra, which span 1.1 eV. Lines are Gaussians, 1 eV wide at half height, and there are no vibrations or excitations of a second electron. Everything is for 528 to 548 eV. The edge is where the cross-section first reaches 0.25 Mb, the mean energy is weighted by it, and a peak is a maximum that stands out by 3% of the highest. An initial-state shift is the depth of r²SCAN's 1s level with no hole, less the mean in the perfect cell. For that, the levels of the half of the atoms that lie furthest from the defect are aligned with the perfect cell's. The O is the hydroxyl's, or at a vacancy the one within 4 Å whose level the vacancy changes most, up or down. It's compared with the O at the same site of the perfect film. A film's spectrum would be the mean over all its O. The initial-state shifts aren't corrected for the charged defect's periodic images or background. In, Ga and Zn count as bonded to O within 2.65, 2.35 and 2.5 Å, and to H within 2.45, 2.2 and 2.25, and H to O within 1.3.", "film's_making": "The film is modelled by 7 cubic, periodic and stoichiometric cells of 161 atoms, with no surface and no hydrogen of their own. A learned potential cooled each from a melt, at 10 K/ps from 1,900 to 700 K, at no pressure. 1 more of this film's cells was dropped for beginning to crystallise. r²SCAN relaxed the cells to zero pressure, though a cube keeps a shear stress of about 1 GPa, and aged them: it put a vacancy (neutral, and +2) or a proton at each O, or a hydride beside each metal atom, relaxed, undid that and relaxed again, and kept any form that was over 0.04 eV lower with no O–O or metal–metal bond. A wider search can still find lower ones. A sputtered or ALD film isn't made so, and its structure may differ.", "known_errors": "At three sites in r²SCAN with a whole hole, a 3×3×3 mesh in place of the four k-points changed the cross-section by 1% on average, and moved the edge and peaks by at most 0.1 eV, though a faint peak can come or go. No larger cell was tried, and no second code has repeated a spectrum.", "lab_check": "Six measured peaks of crystalline β-Ga₂O₃, In₂O₃ and Mg(OH)₂ were compared with our nearest ones. On the scale that we had fixed beforehand, from the highest peaks of ZnO and MgO, r²SCAN's with a whole hole were 1.0 eV off on average, or 30% of the peaks' spacing, which misses our bar of 15%. That matched different peaks of MgO, so after seeing the spectra we set the scale here on ZnO alone. On it the miss is 0.5 eV (15%) with a whole hole in either functional, which is no fresh test. Half a hole does as well on the oxides, but gives no separate first peak in the hydroxide. The heights weren't checked, and we found no measured spectrum of a film like these or of a defect.", "series": "O K edges: added H atoms in amorphous In–Ga–Zn oxide (In:Ga:Zn = 2:1:2)", "cell": {"name": "cell 4, site 93, from a later search", "atoms_with_no_defect": "In28 Ga14 Zn28 O91", "side_Å": 12.72, "film's_density_g/cm³": 6.03}, "charge": "+1", "hydrogen_is": "a hydroxyl", "atoms_within_4_Å_of_the_defect_or_described_below,_by_their_numbers_in_this_cell,_xyz_in_Å": "H 161: 0.00 0.00 0.00; O 75: -0.77 -0.39 0.52; O 71: 1.37 0.26 -0.86; Zn 46: 0.57 -0.55 -2.40; In 10: -0.38 -2.56 0.50; In 19: -2.46 0.84 0.62; Zn 64: 2.60 -1.18 -0.39; O 92: -0.01 -2.35 -1.71; O 104: -1.21 0.13 -2.71; O 77: 1.42 2.31 1.28; In 13: 1.93 2.32 -0.76; In 23: 1.87 0.40 2.58; Zn 43: -0.35 2.31 2.27; O 128: 1.78 -2.81 0.45; O 115: -0.06 0.73 3.36; O 93: -1.76 2.72 1.16; O 78: 3.24 -0.75 1.45; O 134: -2.43 -2.73 -0.59; O 145: -0.92 -2.56 2.59; In 1: -2.13 -1.84 -2.63; In 22: -0.75 2.03 -3.26; O 129: 1.32 2.25 -2.93; In 18: -1.49 -0.79 3.61; O 81: -2.88 0.51 2.71", "O": "atom 75", "is": "a hydroxyl's O", "neighbours_(and_how_many_O_each_metal_has)": "In at 2.10 Å (5 O), In at 2.20 Å (6 O); H at 1.008 Å", "from_the_defect_Å": 1.01, "in_the_perfect_film": "Zn at 1.99 Å (4 O), In at 2.06 Å (5 O), In at 2.14 Å (6 O)", "moved_from_there_Å": 0.27, "initial-state_shift_in_r²SCAN_eV": 0.44, "of_which_the_change_from_the_perfect_film_eV": 0.82, "absorption_in_the_perfect_film": {"cross-section_in_Mb_at_every_0.5_eV_from_528_eV": {"r²SCAN, whole hole": "0.00 0.00 0.00 0.00 0.02 0.08 0.22 0.50 0.82 0.89 0.74 0.64 0.67 0.76 0.77 0.71 0.69 0.69 0.59 0.52 0.57 0.63 0.61 0.53 0.47 0.42 0.40 0.42 0.43 0.46 0.45 0.40 0.39 0.39 0.37 0.32 0.29 0.30 0.34 0.37 0.37", "r²SCAN, half a hole": "0.00 0.00 0.00 0.01 0.05 0.12 0.25 0.46 0.73 0.88 0.86 0.82 0.85 0.88 0.82 0.75 0.82 0.81 0.70 0.68 0.76 0.81 0.75 0.66 0.58 0.52 0.50 0.50 0.55 0.57 0.53 0.49 0.46 0.44 0.40 0.35 0.34 0.37 0.40 0.40 0.39", "LAK, whole hole": "0.00 0.00 0.00 0.01 0.03 0.09 0.25 0.53 0.82 0.85 0.71 0.65 0.68 0.75 0.74 0.68 0.68 0.67 0.56 0.50 0.54 0.60 0.59 0.52 0.45 0.40 0.39 0.41 0.42 0.45 0.45 0.40 0.38 0.37 0.35 0.32 0.29 0.31 0.35 0.37 0.37"}, "peaks_in_eV_(and_Mb)": {"r²SCAN, whole hole": "532.3 (0.90), 534.8 (0.78), 538.6 (0.63), 542.7 (0.46)", "r²SCAN, half a hole": "532.6 (0.88), 534.4 (0.88), 536.2 (0.84), 538.5 (0.81), 542.4 (0.57)", "LAK, whole hole": "532.3 (0.87), 534.7 (0.76), 538.7 (0.61), 542.7 (0.46)"}, "edge_eV": {"r²SCAN, whole hole": 531.07, "r²SCAN, half a hole": 530.99, "LAK, whole hole": 531.0}, "mean_energy_eV": {"r²SCAN, whole hole": 538.19, "r²SCAN, half a hole": 538.3, "LAK, whole hole": 538.16}}, "absorption_with_the_defect": {"cross-section_in_Mb_at_every_0.5_eV_from_528_eV": {"r²SCAN, whole hole": "0.00 0.00 0.00 0.00 0.00 0.00 0.00 0.03 0.10 0.26 0.56 0.76 0.69 0.53 0.41 0.41 0.54 0.72 0.85 0.85 0.88 0.93 0.95 1.04 1.18 0.98 0.72 0.59 0.52 0.46 0.44 0.45 0.47 0.43 0.37 0.33 0.31 0.31 0.32 0.33 0.38", "r²SCAN, half a hole": "0.00 0.00 0.00 0.00 0.00 0.00 0.01 0.04 0.11 0.26 0.52 0.77 0.78 0.63 0.52 0.51 0.52 0.57 0.61 0.67 0.74 0.71 0.64 0.78 1.13 1.38 1.26 1.02 0.84 0.69 0.64 0.69 0.69 0.61 0.50 0.40 0.38 0.37 0.37 0.40 0.47", "LAK, whole hole": "0.00 0.00 0.00 0.00 0.00 0.00 0.00 0.03 0.10 0.25 0.51 0.72 0.69 0.56 0.44 0.42 0.54 0.72 0.85 0.86 0.87 0.93 0.93 0.97 1.11 0.99 0.73 0.58 0.52 0.46 0.44 0.45 0.47 0.43 0.37 0.33 0.30 0.30 0.31 0.32 0.36"}, "peaks_in_eV_(and_Mb)": {"r²SCAN, whole hole": "533.6 (0.76), 540.0 (1.18)", "r²SCAN, half a hole": "533.7 (0.81), 538.1 (0.74), 540.5 (1.39), 543.7 (0.70)", "LAK, whole hole": "533.6 (0.74), 540.1 (1.11)"}, "edge_eV": {"r²SCAN, whole hole": 532.47, "r²SCAN, half a hole": 532.49, "LAK, whole hole": 532.5}, "mean_energy_eV": {"r²SCAN, whole hole": 539.37, "r²SCAN, half a hole": 539.88, "LAK, whole hole": 539.37}}, "change_from_the_perfect_film_eV": {"edge": {"r²SCAN, whole hole": 1.4, "r²SCAN, half a hole": 1.49, "LAK, whole hole": 1.5}, "mean energy": {"r²SCAN, whole hole": 1.18, "r²SCAN, half a hole": 1.58, "LAK, whole hole": 1.2}}, "run_times": ["r²SCAN ground state, with core levels and field gradients, in VASP, 2 runs (161 to 162 atoms): 756 to 863 s each on 16 vCPUs (AMD EPYC, Intel Xeon).", "r²SCAN single point with a core hole, and its absorption at that density, in VASP, 2 runs (161 to 162 atoms): 1,419 to 2,361 s each on 16 vCPUs (AMD EPYC, Intel Xeon).", "r²SCAN single point with half a core hole, and its absorption at that density, in VASP, 2 runs (161 to 162 atoms): 2,226 to 2,663 s each on 16 vCPUs (AMD EPYC).", "LAK single point with a core hole, and its absorption at that density, in VASP, 2 runs (161 to 162 atoms): 2,341 to 2,471 s each on 16 vCPUs (AMD EPYC, Intel Xeon).", "LAK ground state, with core levels and field gradients, in VASP, 2 runs (161 to 162 atoms): 782 to 795 s each on 16 vCPUs (AMD EPYC)."]}